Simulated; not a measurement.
{"formula": "PbThI6", "space_group": "P-31c", "property": "lattice thermal conductivity", "of": {"temperature_K": 300}, "method": {"name": "the phonons' Boltzmann equation with three-phonon, four-phonon and isotope scattering, and wave-like tunnelling between branches, on forces from r²SCAN+rVV10", "program": "The DFT code, phono3py 4.13 and FourPhonon 1.3, with our own scripts for the force constants", "known_error": "In our test of r²SCAN near 300 K on 7 crystals with such strongly damped phonons, it was typically a factor of 1.4 from the measured value, and mostly too low."}, "notes": ["The crystal is taken as perfectly ordered, and any mixing of its elements on one kind of site, as in a solid solution, would usually lower the conductivity, and greatly if their masses differ widely.", "The conductivity is a mean over directions, for the perfect lattice as it is at 0 K, whether or not that survives to this temperature.", "The force constants were fitted to the forces in 84 randomly displaced supercells, with Born charges found by perturbation theory with r²SCAN.", "The strongest bonds set the cubic forces' share, which says little of a loosely held atom.", "The carriers' medians are weighted by the heat that each mode carries, and that of the free path needn't be the product of the other two. These medians follow whichever modes still carry the heat, so more scattering can raise them.", "Branches are counted from the lowest at each wavevector.", "The phonons' mesh has 405 wavevectors, and a listed mode's share of the heat is that of all its equivalent wavevectors together. The modes nearest Γ also stand for the longer waves that the mesh misses, so their shares, and those of the lowest frequencies, depend on the mesh. The four-phonon rates are sampled at random, so the lifetime and share of a mode that is scattered mostly that way can be far off.", "Tunnelling between branches is in the conductivity, and is left out of the shares of the heat and of the medians.", "Wavevectors q are in the reciprocal axes of the conventional cell.", "The vibrations are calculated without spin–orbit coupling, which can shift them with such heavy atoms.", "The remaining notes are on the crystal's structure and ground state.", "A real form can lie above another if it is made at high pressure or temperature. DFT can also misrank two forms, as r²SCAN puts rutile above anatase, and hcp Co above bcc.", "Without spin–orbit coupling, the gap in r²SCAN+rVV10 of a halide of Tl or Pb is typically about 10% too narrow.", "With spin–orbit coupling a gap in r²SCAN+rVV10 is usually too narrow, so it needn't be nearer the real one than the gap without."], "caution": "Some of these results are doubtful; see the notes after them.", "values": {"conductivity_W_per_m_K": 0.35, "conductivity_by_axis_W_per_m_K": {"a": 0.32, "b": 0.32, "c": 0.43}, "isotopically_pure_conductivity_W_per_m_K": 0.35, "conductivity_in_100_nm_grains_W_per_m_K": 0.32, "conductivity_by_axis_within_one_100_nm_grain_W_per_m_K": {"a": 0.28, "b": 0.28, "c": 0.39}, "frequency_below_which_heat_is_carried_in_100_nm_grains_cm-1": {"50%": 20, "90%": 111}, "percent_of_heat_by_the_lowest_three_branches_in_100_nm_grains": 54, "lattice_thermal_diffusivity_mm2_per_s": 0.38, "isochoric_heat_capacity_MJ_per_m3_K": 0.92, "heat_carriers": {"median_free_path_nm": 7.6, "median_speed_km_per_s": 0.99, "median_lifetime_ps": 7.8, "percent_of_heat_capacity_that_carries_half_the_heat": 1.2}, "frequency_below_which_heat_is_carried_cm-1": {"50%": 17, "90%": 106}, "percent_of_heat_by_frequency_cm-1": {"0 to 20": 56, "20 to 40": 24, "40 to 60": 3, "60 to 80": 3, "80 to 100": 3, "100 to 120": 5, "120 to 140": 3, "over 140": 4}, "percent_of_heat_by_branch": {"1": 20, "2": 20, "3": 19, "4": 3, "5": 3, "6": 2, "7 to 48": 32}, "modes_that_carry_the_most_heat": [{"branch": 3, "at": "q = (1/9, 0, 0)", "equivalent_wavevectors": 6, "frequency_cm-1": 12, "speed_km_per_s": 2.1, "lifetime_ps": 24, "percent_of_heat": 7.2}, {"branch": 2, "at": "q = (1/9, 0, 1/5)", "equivalent_wavevectors": 12, "frequency_cm-1": 9, "speed_km_per_s": 1.4, "lifetime_ps": 23, "percent_of_heat": 5.0}, {"branch": 3, "at": "q = (1/9, 0, 1/5)", "equivalent_wavevectors": 12, "frequency_cm-1": 16, "speed_km_per_s": 1.9, "lifetime_ps": 10, "percent_of_heat": 4.3}, {"branch": 1, "at": "q = (1/9, 0, 1/5)", "equivalent_wavevectors": 12, "frequency_cm-1": 8, "speed_km_per_s": 1.1, "lifetime_ps": 29, "percent_of_heat": 4.1}, {"branch": 2, "at": "q = (1/9, 0, 0)", "equivalent_wavevectors": 6, "frequency_cm-1": 8, "speed_km_per_s": 1.4, "lifetime_ps": 28, "percent_of_heat": 3.7}, {"branch": 1, "at": "q = (1/9, 0, 0)", "equivalent_wavevectors": 6, "frequency_cm-1": 6, "speed_km_per_s": 1.0, "lifetime_ps": 45, "percent_of_heat": 3.4}, {"branch": 3, "at": "q = (0, 0, 1/5)", "equivalent_wavevectors": 2, "frequency_cm-1": 10, "speed_km_per_s": 2.1, "lifetime_ps": 27, "percent_of_heat": 2.6}, {"branch": 1, "at": "q = (1/9, 0, 2/5)", "equivalent_wavevectors": 12, "frequency_cm-1": 12, "speed_km_per_s": 1.0, "lifetime_ps": 16, "percent_of_heat": 1.5}], "heat_capacity_weighted_anharmonic_linewidth_percent_of_frequency": 6.1, "cubic_forces_at_classical_thermal_displacements_percent_of_harmonic": 25, "four_phonon_percent_of_heat_carrying_phonons_scattering": 20, "tunnelling_percent_of_conductivity": 35}, "structure": {"cell": {"a": 7.624, "c": 14.1}, "sites": [["Pb", "2b", 0, 0, 0], ["Th", "2c", "1/3", "2/3", 0.25], ["I", "12i", -0.0087, 0.3456, 0.1267]], "relaxed_in": "r²SCAN+rVV10", "starting_structure": "a calculated one from the Materials Project"}, "ground_state": {"method": "r²SCAN+rVV10", "program": "dft", "energy_above_hull_meV_per_atom": 49, "magnetic_order": "none"}, "notes_on_the_results": {"notes": ["The conductivity would be 19% higher without four-phonon scattering, and unchanged in the relaxation-time approximation.", "Our own correction for the longest sound waves, which phono3py's mesh samples poorly, gives 9% of the conductivity.", "The grains' walls are taken to scatter every phonon. The conductivity in grains includes 0.12 W/(m K) of tunnelling, which was calculated again with the walls' scattering added to the modes' widths. The values by axis within one grain include tunnelling.", "Tunnelling isn't calculated again for the mean values without four-phonon scattering and with one isotope of each element, but is held at 0.12 W/(m K).", "By the fitted force constants, the lowest optical mode at Γ is 23 cm⁻¹, with 78% of its kinetic energy on I and 22% on Pb; and the lowest mode of the waves that double the cell, at A, is 15 cm⁻¹, moving the atoms mostly perpendicular to c, with 68% of its kinetic energy on I, 16% on Th and 16% on Pb. Under 40 cm⁻¹ the fit can be off by tens of cm⁻¹, and can hide a weak instability. A mode can be low because its atoms are heavy, so these shares needn't show which atom is held most loosely.", "At 300 K its phonons are strongly damped. Heat then also shifts their frequencies, which is left out, and can change the value by a third or more.", "A separate calculation of its harmonic spectrum, by frozen waves, found no imaginary mode at its own wavevectors.", "The remaining notes are on the crystal's structure and ground state.", "The crystal lies 49 meV per atom above another structure of this formula, one from our own calculations in space group P2_1/m."]}, "run_times": {"this_property": ["Drawing of randomly displaced supercells: 1 s on 4 vCPUs (AMD EPYC).", "r²SCAN+rVV10 single point, 86 runs: from 7 s (48 atoms, 2 k-points) to 46 s (80 atoms, 4 k-points) on 16 vCPUs (AMD EPYC), summing to 28 min.", "r²SCAN+rVV10 single point, 2 runs (48 atoms, 1 k-point): 25 to 26 s each on 4 vCPUs (AMD EPYC).", "r²SCAN DFPT permittivity and Born charges with their ground state (16 atoms, 32 k-points, further k-points of its own for the field's response): 46 s on 16 vCPUs (AMD EPYC).", "phono3py and FourPhonon, phonon Boltzmann transport with three-phonon scattering and randomly sampled four-phonon processes, after a fit of force constants to given forces (16 atoms, 405 three-phonon q-points): 3.4 min on 16 vCPUs (AMD EPYC).", "Together these used 8.5 vCPU-hours."]}}